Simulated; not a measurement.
{"series": "S_ad in monolayer MoS₂", "what_changes": "the biaxial strain", "about": "These values are gathered from the members' own records, and the series may have further members that aren't given here. A pair of members is compared in the methods that have both. The methods disagree on it if two put it in opposite orders, each by more than any stated margin, and it's otherwise too close to tell if one is within that margin. Signs are counted likewise. A percentage is null where the mean size is within the margin. Agreement between methods doesn't show that they're right.", "quantities": [{"quantity": "the neutral defect's formation energy, with every element from its own phase, in eV", "methods_and_checks": ["Plane-wave DFT, of single defects or pairs in free-standing monolayers, in cells of 72 to 252 sites at Γ, with no spin–orbit coupling. Each charge's lowest shape and spin was searched for, and charged cells are corrected to a lone defect. HSE06, r²SCAN+rVV10 and rev-vdW-DF2 are relaxed on their own lattices. The screened hybrid, whose exact exchange follows the sheet's screening, is a single point on HSE06's structure. X_Y is X on a site of Y, v a vacancy, ad an adatom and i an interstitial. The levels missed their lab check, by about 15% of the gap against 12 that were measured on substrates, and ordered those no better than chance. HSE06's type of doping was right in 24 of 26 cases. No formation energy was checked against a measurement."], "members": [{"member": "-2%", "HSE06": 1.18, "r²SCAN+rVV10": 1.06, "rev-vdW-DF2": 1.05}, {"member": "0%", "HSE06": 1.15, "r²SCAN+rVV10": 1.04, "rev-vdW-DF2": 1.03}, {"member": "+2%", "HSE06": 1.12, "r²SCAN+rVV10": 1.01, "rev-vdW-DF2": 1.01}, {"member": "+4%", "HSE06": 1.08, "r²SCAN+rVV10": 0.98, "rev-vdW-DF2": 0.97}], "agreement": {"margin": 0.1, "all methods": {"on_each_member's_sign": {"agree": 4, "disagree": 0}, "on_each_pair's_order": {"agree": 0, "disagree": 0, "too_close_to_tell": 6}}, "r²SCAN+rVV10 against HSE06": {"on_each_member's_sign": {"agree": 4, "disagree": 0}, "on_each_pair's_order": {"agree": 0, "disagree": 0, "too_close_to_tell": 6}, "mean_difference": -0.11, "mean_absolute_difference_as_percent_of_the_mean_size": 9.7, "mean_absolute_difference_in_changes_between_members_as_percent_of_their_mean_size": null}, "rev-vdW-DF2 against HSE06": {"on_each_member's_sign": {"agree": 4, "disagree": 0}, "on_each_pair's_order": {"agree": 0, "disagree": 0, "too_close_to_tell": 6}, "mean_difference": -0.117, "mean_absolute_difference_as_percent_of_the_mean_size": 10.4, "mean_absolute_difference_in_changes_between_members_as_percent_of_their_mean_size": null}}}]}